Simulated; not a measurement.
{"formula": "Ca4Mn2O7", "space_group": "Cmce", "property": "lattice thermal conductivity", "of": {"temperature_K": 600}, "method": {"name": "the phonons' Boltzmann equation with three-phonon, four-phonon and isotope scattering but none by spins, and wave-like tunnelling between branches, on forces from r²SCAN+U", "program": "The DFT code, phono3py 4.13 and FourPhonon 1.3, with our own scripts for the force constants", "known_error": "In our tests near 300 K, some in PBEsol, crystals that were too anharmonic for this method or had imaginary modes came out at 0.3 to 4 times the measured value."}, "notes": ["The crystal is taken as perfectly ordered, and any mixing of its elements on one kind of site, as in a solid solution, would usually lower the conductivity, and greatly if their masses differ widely.", "The forces are those of the antiferromagnetic state that was calculated, at 0 K. Heat that the spins carry is left out, and so is their scattering of phonons. That scattering would lower the lattice's part, above all where the spins are disordered. In our test at 300 K, MnF₂, MnO and MnTe, and NiO and Fe₂O₃ with a U, came out at 0.7 to 1.4 times their measured conductivities, but Cr₂O₃ at 3.4 times.", "An element's sites are numbered in the order in which the structure lists them.", "Wavevectors q are in the reciprocal axes of the conventional cell.", "The remaining notes are on the crystal's structure and ground state.", "In our tests on oxides, the gap in r²SCAN with a U missed measured ones by 0.5 eV on average, and was about as often too wide as too narrow.", "r²SCAN+U can choose the wrong magnetic order, or give one to a crystal that really has none."], "caution": "Some of these results are doubtful; see the notes after them.", "values": {"conductivity_W_per_m_K": null}, "structure": {"cell": {"a": 12.224, "b": 5.266, "c": 10.055}, "sites": [["Ca", "16g", 0.1516, 0.2128, 0.1246], ["Mn", "8f", 0, 0.2297, 0.376], ["O", "4a", 0, 0, 0], ["O", "8f", 0, 0.0853, 0.6998], ["O", "16g", 0.1604, 0.2297, 0.3809]], "relaxed_in": "r²SCAN+U (U = 1.7 eV on Mn)", "starting_structure": "a calculated one from the Materials Project"}, "ground_state": {"method": "r²SCAN+U", "program": "dft", "energy_above_hull_meV_per_atom": 28, "magnetic_order": "antiferromagnetic"}, "notes_on_the_results": {"notes": ["The conductivity isn't settled, since at 600 K the calculated widths of its phonons are on average 10.6% of their frequencies, and we trust this perturbation theory only up to 8%. Without four-phonon scattering, whose calculated rates are unsure once they are so high, the mean width would be 6.8%. The fitted force constants give no imaginary phonon.", "The solution itself came to 1.90 W/(m K), as a mean over directions. That and the figures below may be far off, and count as no values. In our tests, crystals that were too anharmonic mostly came out at 0.4 to 0.9 times their measured conductivities, but CuI at 4 times. The force constants were fitted to the forces in 54 randomly displaced supercells, with Born charges found by perturbation theory with PBEsol+U, on the crystal as relaxed in that, with a U of 3.9 eV on Mn.", "By direction, the solution came to 2.30 W/(m K) along a, 1.44 along b and 1.97 along c.", "The heat capacity is 3.13 MJ/(m³ K). In displacements as large as classical thermal motion's, the cubic forces are 21% of the harmonic ones. The strongest bonds set that figure, which says little of a loosely held atom. Over all the modes, most of which carry little heat, the phonons' widths are on average 10.6% of their frequencies, and would be 6.8% without four-phonon scattering. Four-phonon collisions make 24% of the scattering of those that carry the heat.", "Half of the heat is carried by phonons below 61 cm⁻¹, and nine tenths below 483, in a spectrum that reaches 791. Half is carried by free paths of over 6.7 nm, in modes that hold 0.31% of the heat capacity. Half is carried by phonons that are faster than 4.0 km/s, and half by those that live longer than 1.6 ps. These medians follow whichever modes still carry the heat, so more scattering can raise them.", "By frequency, in steps of 100 cm⁻¹ from zero, the shares of the heat are 66, 10, 8, 5, 3 and 7%, with 2% above 600. By branch, counted from the lowest at each wavevector, the first 6 carry 21, 32, 11, 2, 1 and 1%, and the other 72 together 33%.", "These are the 8 modes with the largest shares of the heat on this mesh of 210 wavevectors, each with its number of equivalent wavevectors, its frequency, speed and lifetime, and their joint share: branch 2 at q = (0, 0, 1/5), ×2, 31 cm⁻¹, 4.5 km/s, 26 ps, 8.8%; branch 1 at q = (0, 0, 1/5), ×2, 28 cm⁻¹, 4.1 km/s, 23 ps, 6.3%; branch 2 at q = (1/3, 0, 0), ×2, 41 cm⁻¹, 4.4 km/s, 10 ps, 5.2%; branch 2 at q = (1/3, 1/7, 0), ×4, 56 cm⁻¹, 4.1 km/s, 4.8 ps, 3.4%; branch 2 at q = (1/3, 0, 1/5), ×4, 50 cm⁻¹, 4.3 km/s, 4.2 ps, 3.2%; branch 1 at q = (0, 1/7, 0), ×2, 38 cm⁻¹, 4.0 km/s, 7.4 ps, 3.0%; branch 1 at q = (1/3, 0, 0), ×2, 41 cm⁻¹, 4.3 km/s, 5.7 ps, 2.8%; branch 3 at q = (0, 0, 1/5), ×2, 42 cm⁻¹, 6.3 km/s, 4.1 ps, 2.6%. The modes nearest Γ also stand for the longer waves that the mesh misses, so their shares, and those of the lowest frequencies, depend on the mesh. The four-phonon rates are sampled at random, so the lifetime and share of a mode that is scattered mostly that way can be far off.", "It would be 26% higher without four-phonon scattering, the same with one isotope of each element, and the same by relaxation times, which treat every collision as resisting the flow. Tunnelling between modes gives 49% of it, or 0.92 W/(m K), which is left out of the shares of the heat above. Our own correction for the longest sound waves, which phono3py's mesh samples poorly, gives 9% of the conductivity. In grains of 100 nm, whose walls scatter every phonon, it is 1.73 W/(m K), or 91% as much. Of the heat in those grains, tunnelling aside, half is carried below 79 cm⁻¹ and nine tenths below 527, and the lowest three branches carry 56%. With the bulk crystal's tunnelling, the conductivity within such a grain is 2.15 W/(m K) along a, 1.38 along b and 1.67 along c. Tunnelling isn't calculated again for the mean values without four-phonon scattering, with one isotope of each element and in grains, but is held at 0.92 W/(m K).", "By the fitted force constants, the lowest optical mode at Γ is 97 cm⁻¹, moving the atoms mostly along b, with 71% of its kinetic energy on Ca, 17% on O and 12% on Mn; and the lowest mode of the waves that double the cell, at q = (0, 0, 1/2), is 65 cm⁻¹, moving the atoms mostly along b, with 51% of its kinetic energy on Ca, 25% on Mn and 23% on O (13% on O3).", "At 600 K its phonons are strongly damped. Heat then also shifts their frequencies, which is left out, and can change the value by a third or more.", "A separate calculation of its harmonic spectrum, by frozen waves, found no imaginary mode at its own wavevectors."]}, "run_times": {"this_property": ["Drawing of randomly displaced supercells: 3 s on 4 vCPUs (AMD EPYC).", "r²SCAN+U single point, 58 runs (spin-polarised): from 19 s (104 atoms, 2 k-points) to 1.8 min (130 atoms, 6 k-points) on 16 vCPUs (AMD EPYC), summing to 44 min.", "PBEsol+U single point, 2 runs (26 atoms, 45 k-points, spin-polarised): 35 to 65 s each on 4 vCPUs (AMD EPYC).", "PBEsol+U single point (26 atoms, 144 k-points, spin-polarised): 36 s on 16 vCPUs (AMD EPYC).", "PBEsol+U search for the lowest filling of the orbitals (26 atoms, 12 k-points, spin-polarised, light settings): 29 s on 4 vCPUs (AMD EPYC).", "PBEsol+U relaxation (26 atoms, 45 k-points, spin-polarised, 6 steps): 28 s on 16 vCPUs (AMD EPYC).", "PBEsol+U single point with band energies, 3 runs (26 atoms, 144 k-points, spin-polarised): from 35 s (bands at 10 k-points) to 55 s (bands at 63 k-points) on 16 vCPUs (AMD EPYC), summing to 2.2 min.", "PBEsol+U DFPT permittivity and Born charges with their ground state (26 atoms, 75 k-points, 144-point k-mesh for the field's response in a reduced basis, spin-polarised): 7.5 min on 16 vCPUs (AMD EPYC).", "phono3py and FourPhonon, phonon Boltzmann transport with three-phonon scattering and randomly sampled four-phonon processes, after a fit of force constants to given forces (26 atoms, 210 three-phonon q-points): 4.1 min on 16 vCPUs (AMD EPYC).", "Together these used 16 vCPU-hours."]}}